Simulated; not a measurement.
{"formula": "MoF4", "space_group": "P4_2/mnm", "property": "refractive index and optical absorption", "method": {"name": "r²SCAN+U+rVV10 by independent particles, moved to HSE06's gap, without excitons, local fields, phonons or spin–orbit coupling", "program": "dft", "known_error": "We have no test on magnets, and in our tests on 54 other crystals with direct gaps over 1.2 eV, it missed the refractive index measured below the gap by 3% on average."}, "notes": ["In a magnet one shift for all transitions is crude, and those within an ion's own shell, which colour many such crystals, are missing. Local fields would lower the index and the absorption most for light polarised perpendicular to its chains.", "The onsets share the error of HSE06's gap. In our one test on a magnet of a 4d or 5d metal HSE06's gap was about 2 eV wider than the measured one, and in 44 magnetic insulators of 3d metals it missed by 0.7 eV on average.", "The remaining notes are on the crystal's structure and ground state.", "r²SCAN+U+rVV10 can choose the wrong magnetic order, or give one to a crystal that really has none."], "caution": "The crystal's structure or ground state is in some doubt; see the notes after the results.", "values": {"refractive_index_at_long_wavelengths": 1.68, "electronic_permittivity": 2.83, "refractive_index_at_589_nm": 1.71, "refractive_index_at_589_nm_by_polarisation": {"across c": 1.74, "along c": 1.65}, "birefringence_at_long_wavelengths": 0.089, "birefringence_at_589_nm": 0.088, "abbe_number": null, "onset_of_direct_absorption_at_1_per_μm_eV": 4.54, "onset_above_band_gap_eV": 1.85, "onset_of_direct_absorption_at_10_per_μm_eV": 4.58, "direct_absorption_at_589_nm_per_μm": 0, "efficiency_of_an_ideal_solar_cell_0.5_μm_thick_by_direct_absorption_percent": 0.5}, "structure": {"cell": {"a": 8.07, "c": 4.067}, "sites": [["Mo", "4f", 0.149, 0.149, 0], ["F", "4g", 0.1051, 0.8949, 0], ["F", "4g", 0.3597, 0.6403, 0], ["F", "8i", 0.1253, 0.3753, 0]], "relaxed_in": "r²SCAN+U+rVV10 (U = 2.7 eV on Mo)", "starting_structure": "a guess, made by putting other elements into another crystal's structure, and relaxing or resizing it with learned potentials"}, "ground_state": {"method": "r²SCAN+U+rVV10", "program": "dft", "energy_above_hull_meV_per_atom": 32, "magnetic_order": "antiferromagnetic"}, "notes_on_the_results": {"notes": ["Every transition is moved up by 0.35 eV, which makes the least direct gap 2.70 eV, as in HSE06. That is also its band gap, to within 0.02 eV.", "The transition across r²SCAN+U+rVV10's least direct gap is forbidden or nearly so: its Kane energy 2|p|²/m is under 0.01 eV. No transition at that point up to 3.0 eV higher has a mean Kane energy of 1 eV.", "Direct absorption that is under 1 per μm, but can still matter in a thick piece, begins at the least direct gap of 2.70 eV.", "The polarisations' onsets lie close together: their spread, from where one reaches 1 per μm to where all do, is 0.02 eV.", "Up to 10 eV, the mean ε₂, smoothed by 0.1 eV, has peaks of 1.8 at 4.7 eV, 1.6 at 5.9 eV, 2.5 at 7.6 eV and 2.6 at 9.2 eV.", "The mean index rises by 0.0220 from 656 to 486 nm, for an Abbe number of 32.4, which doesn't count, since the crystal absorbs at or near those wavelengths.", "Sunlight (AM1.5G) offers 4.1 mA/cm² above the band gap of 2.69 eV, of which a film 500 nm thick on a mirror, with no reflection at its front, absorbs 0.2. With only the radiative loss of a perfect absorber with that gap, a film's efficiency would be 0.5%.", "The remaining notes are on the crystal's structure and ground state.", "Another structure of this formula, one built by analogy with a form of CrF₄, in space group C2/c, lies 18 meV per atom below the crystal.", "A U works against bonds between atoms of Mo or W, and favours moments in their place. In this crystal, atoms of Mo or W have moments, and their polyhedra share edges or faces. Not all such neighbours really bond. But if these do, their moments, their couplings and the gap may be false, and a form with shorter bonds may be more stable.", "The gap in r²SCAN+U+rVV10 may be too narrow, but a U on Mo or W can also open a gap in a crystal that is really a metal."]}, "run_times": {"this_property": ["HSE06 single point with band energies, 2 runs (40 atoms, 3×3×3 k-mesh, bands at 7 k-points, spin-polarised): 2.3 to 2.6 min each on 32 vCPUs (Intel Xeon).", "PBEsol+U single point, 2 runs (40 atoms, 4 k-points, spin-polarised): 12 to 16 s each on 4 vCPUs (Intel Xeon).", "PBEsol+U search for the lowest filling of the orbitals (40 atoms, 4 k-points, spin-polarised, light settings): 4.2 min on 4 vCPUs (Intel Xeon).", "r²SCAN+U+rVV10 single point with independent-particle optics (40 atoms, 5×5×5 k-mesh, 323 bands, k·p interpolation between the k-points, spin-polarised): 3.9 min on 16 vCPUs (Intel Xeon).", "r²SCAN+U+rVV10 single point with independent-particle optics (40 atoms, 5×5×5 k-mesh, 1 k-point for the optics, 96 empty bands, spin-polarised): 96 s on 16 vCPUs (Intel Xeon).", "Together these used 4.4 vCPU-hours."]}}